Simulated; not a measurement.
{"material": "amorphous SiO₂/largely crystalline HfO₂ with an oxide layer of 75% Mo and 25% Ba", "family": "dipole layers between amorphous silica and largely crystalline hafnia", "design": {"dopant": "Mo", "codopant": "Ba", "share": 25}, "added_cations_1e14_per_cm2": {"Ba": 1.81, "Mo": 5.44}, "method": "Learned potentials made this structure. NEP89 quenched the two films, and PET-MAD relaxed them, and then, with every mass set to 25 u, melted the middle of the stack at 5000 K, held it at 3200 K for 4.5 ps, cooled it to 1400 K in 9 ps and then to 100 K, and relaxed it. r²SCAN at 500 eV (PAW, Γ point, dipole correction) then relaxed it for up to 12 steps, towards 0.12 eV/Å. Atoms tagged 0 stayed where the potentials put them, and those tagged 2 moved as one body. The undoped stacks' and crystalline oxides' values were calculated beforehand in the DFT code, with the same PAW files. A threshold shift is the vacuum step of a blank, which is the same stack with a layer of HfO₂, less this stack's.", "check_against_measurements": "This method missed its check: for six elements, differences between mean shifts were 0.32 V off, where 0.25 was allowed and predicting no change gives 0.44. That supports a large change's direction, and not its size. The other quantities are unchecked. No measured shift was compared for Ba. No measured shift was compared for Mo.", "limits": "There is no silicon channel, gate metal or fixed charge, and the layer was put at the interface by hand. The potentials have no explicit long-range electrostatics. PET-MAD's energies favour large dipoles more than r²SCAN's do, so it probably exaggerates differences between layers. The slab's free faces can set its gap. The melt's height is fixed by an assumed volume for each oxide, which the added thickness mostly repeats.", "note": "This is one small glass. Its step scatters from glass to glass by 0.6 to 1.2 V, depending on the layer, so only the mean of many is a prediction. A state's shares are as the DFT code divides it among the atoms, and another division would give other shares.", "zero_of_the_shifts": "The blank only adds HfO₂ to HfO₂, which should shift nothing, yet its vacuum step lies 0.26 ± 0.05 V from that of the stack with no layer, for an unknown cause. So the zero of these shifts is unsure by about that much, and those from the blank were mostly more negative than the measured ones.", "threshold_shift_of_all_cells_V": {"mean": -0.727, "standard_error": 0.089, "cells": 125, "mean_from_the_stack_with_no_layer": -0.458}, "r2SCAN": {"vacuum_step_hafnia_less_silica_eV": 0.151, "slab_gap_eV": 1.671, "highest_filled_state_shares": {"O": 0.95, "Si": 0.0, "Hf": 0.05, "Mo": 0.0, "Ba": 0.0}, "lowest_empty_state_shares": {"O": 0.41, "Si": 0.01, "Hf": 0.0, "Mo": 0.58, "Ba": 0.0}, "threshold_shift_V": -0.925, "largest_force_left_eV_per_angstrom": 0.111, "dopants": {"Ba": {"effective_coordination_number": 6.77, "oxygen_bond_angstrom": 2.754, "share_of_its_oxygens_on_Si": 0.0, "share_of_its_oxygens_on_Hf": 0.53}, "Mo": {"effective_coordination_number": 3.94, "oxygen_bond_angstrom": 1.787, "share_of_its_oxygens_on_Si": 0.17, "share_of_its_oxygens_on_Hf": 0.3}}, "Si_O_Si_bridges": 46, "oxygens_on_one_Si": 4, "O_O_bonds": 0}, "structure_from_the_learned_potentials": {"cell_angstrom": [10.5, 10.5, 31.0], "elements": "O O O O O O Si O O O O Si O Si O O O O O O Si Si O O O Si O O Si Si O O Si O O O Si Si O O O Si O Si O Si O O O O O Si Si Si O O Si Si O Si O Si O Si O O O Si O O O Si O O O Hf O O O Hf Hf Hf O O O Hf Hf O O O O O O O O O O O Hf O O Hf O Hf O Hf O O Hf Hf O O Hf O O Hf Hf Hf O O O O O Hf Hf Hf O O O O O O Hf O O O Hf Hf O O Hf Hf O O Mo Mo O O O O Mo Mo O O O Ba O Mo O O O O Ba O O O O Mo O O O O", "tags": "1000110101101101010001000110101111010011010010111001100011011011001000101211222212112122121222211111122121122121211221122221211112122112111222121111111111111111111111111111", "positions_angstrom": [[10.485, 5.401, 12.77], [0.661, 9.747, 8.426], [6.392, 0.08, 6.161], [7.056, 6.276, 8.05], [8.85, 1.123, 12.086], [6.554, 4.42, 9.892], [3.548, 4.322, 8.672], [6.336, 3.562, 16.842], [1.014, 5.761, 5.803], [1.961, 9.219, 10.916], [6.34, 0.462, 12.916], [2.032, 4.522, 6.102], [2.94, 6.885, 11.769], [6.422, 9.503, 10.208], [0.21, 8.219, 6.308], [8.93, 2.24, 9.772], [8.786, 9.761, 7.15], [3.549, 5.399, 9.84], [6.623, 9.384, 8.575], [3.448, 2.837, 9.32], [7.683, 5.137, 8.981], [4.88, 10.312, 12.567], [4.848, 4.446, 7.703], [6.923, 8.059, 6.225], [3.56, 4.6, 5.45], [10.326, 6.085, 9.736], [4.846, 4.79, 11.988], [0.083, 6.417, 8.214], [1.551, 10.234, 9.718], [8.781, 2.547, 8.175], [7.041, 0.49, 10.447], [2.329, 4.346, 12.084], [1.602, 7.815, 11.604], [3.802, 1.041, 12.866], [0.452, 0.403, 6.047], [0.069, 2.911, 11.892], [10.4, 6.648, 6.604], [6.131, 1.59, 6.728], [0.585, 4.749, 10.222], [8.821, 7.502, 12.814], [1.228, 3.154, 5.653], [0.729, 4.35, 11.796], [7.602, 1.926, 7.287], [0.953, 1.858, 6.614], [0.436, 7.271, 10.619], [5.069, 4.354, 6.096], [8.742, 5.893, 9.966], [7.061, 8.175, 10.965], [6.762, 2.86, 11.94], [2.431, 1.623, 7.223], [10.278, 2.245, 7.668], [9.899, 1.752, 11.002], [7.255, 1.292, 11.852], [3.51, 1.493, 8.415], [5.62, 2.829, 5.776], [5.017, 1.381, 7.881], [7.342, 7.195, 12.267], [6.355, 4.378, 11.507], [8.871, 6.285, 6.118], [3.424, 5.361, 11.45], [0.61, 0.849, 10.435], [7.275, 6.494, 6.459], [6.251, 7.497, 13.443], [10.171, 6.86, 13.433], [2.263, 4.556, 7.714], [8.531, 4.134, 8.043], [4.986, 9.68, 11.056], [10.399, 9.663, 6.98], [6.222, 5.468, 5.704], [3.064, 0.186, 9.224], [0.898, 7.884, 13.067], [7.186, 9.444, 7.04], [9.291, 4.149, 19.723], [4.062, 10.248, 25.538], [4.049, 6.67, 21.803], [9.273, 8.059, 21.382], [9.298, 2.602, 23.536], [7.558, 7.808, 25.492], [7.564, 10.251, 25.541], [5.809, 3.849, 25.12], [5.819, 2.905, 21.427], [7.561, 1.191, 24.016], [5.847, 9.464, 19.874], [7.576, 1.5, 21.912], [4.059, 2.556, 25.488], [0.649, 0.248, 20.13], [4.064, 6.436, 24.015], [9.311, 0.072, 23.727], [2.356, 6.774, 19.79], [4.058, 4.999, 25.546], [0.617, 6.691, 21.822], [2.304, 2.595, 23.535], [0.564, 4.995, 25.55], [9.306, 7.849, 23.535], [5.813, 0.073, 23.723], [7.602, 4.016, 21.641], [4.396, 10.415, 18.02], [2.333, 4.261, 19.858], [2.315, 2.866, 21.398], [7.549, 6.672, 21.846], [0.543, 3.999, 21.599], [5.814, 9.101, 25.113], [5.807, 2.599, 23.532], [4.097, 5.388, 20.112], [7.559, 5.0, 25.55], [9.333, 2.859, 21.405], [7.574, 9.211, 21.73], [0.554, 2.553, 25.491], [9.308, 3.85, 25.125], [5.81, 8.051, 21.38], [5.813, 5.32, 23.731], [4.005, 1.459, 21.89], [7.561, 6.439, 24.02], [6.046, 0.323, 15.841], [4.153, 5.096, 17.745], [2.315, 9.098, 25.113], [0.565, 6.433, 24.018], [7.478, 0.209, 20.335], [8.289, 5.668, 17.497], [2.32, 7.845, 23.528], [7.554, 2.557, 25.493], [4.068, 7.806, 25.486], [9.312, 5.323, 23.738], [2.318, 8.056, 21.354], [4.061, 1.187, 24.013], [0.596, 5.43, 20.109], [10.116, 7.935, 17.207], [2.366, 9.468, 19.788], [0.57, 1.478, 21.863], [0.569, 7.804, 25.485], [9.318, 6.661, 19.96], [2.312, 5.317, 23.728], [9.312, 9.102, 25.118], [5.866, 4.232, 19.823], [2.32, 1.458, 19.922], [0.562, 10.244, 25.544], [7.576, 5.435, 20.172], [4.082, 0.181, 20.229], [9.909, 4.195, 15.906], [2.309, 0.069, 23.724], [0.56, 1.185, 24.018], [2.31, 3.849, 25.121], [9.302, 1.41, 19.963], [5.814, 7.848, 23.528], [9.812, 5.752, 16.663], [4.958, 4.434, 16.344], [7.282, 0.572, 18.204], [5.507, 5.792, 15.33], [4.956, 8.389, 16.278], [5.768, 1.46, 20.069], [9.188, 9.368, 17.604], [3.081, 1.728, 14.479], [3.268, 6.983, 14.685], [3.95, 3.194, 15.326], [5.84, 6.7, 19.88], [8.827, 2.513, 17.512], [10.034, 6.727, 15.026], [4.817, 7.679, 14.667], [0.25, 10.391, 18.148], [7.373, 8.672, 17.44], [1.526, 2.256, 14.163], [0.486, 9.21, 21.448], [2.279, 8.623, 17.357], [0.581, 5.609, 17.908], [4.389, 9.206, 13.655], [4.06, 9.206, 21.642], [7.256, 5.575, 12.104], [6.035, 10.048, 17.342], [9.071, 10.408, 16.238], [4.081, 3.998, 21.625], [2.894, 0.434, 15.571], [8.966, 9.351, 19.62]]}, "structure_after_r2SCAN": {"cell_angstrom": [10.5, 10.5, 31.0], "elements": "O O O O O O Si O O O O Si O Si O O O O O O Si Si O O O Si O O Si Si O O Si O O O Si Si O O O Si O Si O Si O O O O O Si Si Si O O Si Si O Si O Si O Si O O O Si O O O Si O O O Hf O O O Hf Hf Hf O O O Hf Hf O O O O O O O O O O O Hf O O Hf O Hf O Hf O O Hf Hf O O Hf O O Hf Hf Hf O O O O O Hf Hf Hf O O O O O O Hf O O O Hf Hf O O Hf Hf O O Mo Mo O O O O Mo Mo O O O Ba O Mo O O O O Ba O O O O Mo O O O O", "tags": "1000110101101101010001000110101111010011010010111001100011011011001000101211222212112122121222211111122121122121211221122221211112122112111222121111111111111111111111111111", "positions_angstrom": [[10.547, 5.376, 12.75], [0.661, 9.747, 8.426], [6.392, 0.08, 6.161], [7.056, 6.276, 8.05], [8.865, 1.094, 12.072], [6.567, 4.41, 9.892], [3.548, 4.322, 8.672], [6.784, 3.573, 16.609], [1.014, 5.761, 5.803], [1.989, 9.182, 10.884], [6.372, 0.431, 12.885], [2.032, 4.522, 6.102], [3.05, 6.882, 11.776], [6.437, 9.501, 10.195], [0.21, 8.219, 6.308], [8.948, 2.235, 9.772], [8.786, 9.761, 7.15], [3.579, 5.409, 9.828], [6.623, 9.384, 8.575], [3.448, 2.837, 9.32], [7.683, 5.137, 8.981], [4.919, 10.263, 12.56], [4.848, 4.446, 7.703], [6.923, 8.059, 6.225], [3.56, 4.6, 5.45], [10.357, 6.033, 9.731], [4.883, 4.759, 11.979], [0.083, 6.417, 8.214], [1.561, 10.218, 9.717], [8.781, 2.547, 8.175], [7.041, 0.498, 10.425], [2.364, 4.33, 12.029], [1.692, 7.778, 11.594], [3.852, 1.004, 12.807], [0.452, 0.403, 6.047], [0.105, 2.87, 11.91], [10.4, 6.648, 6.604], [6.131, 1.59, 6.728], [0.564, 4.659, 10.189], [8.983, 7.511, 12.528], [1.228, 3.154, 5.653], [0.761, 4.31, 11.776], [7.602, 1.926, 7.287], [0.953, 1.858, 6.614], [0.571, 7.165, 10.603], [5.069, 4.354, 6.096], [8.763, 5.886, 9.953], [7.11, 8.156, 10.858], [6.813, 2.859, 11.949], [2.431, 1.623, 7.223], [10.278, 2.245, 7.668], [9.916, 1.733, 11.004], [7.274, 1.28, 11.842], [3.51, 1.493, 8.415], [5.62, 2.829, 5.776], [5.017, 1.381, 7.881], [7.458, 7.212, 12.159], [6.397, 4.372, 11.512], [8.871, 6.285, 6.118], [3.475, 5.349, 11.442], [0.62, 0.821, 10.441], [7.275, 6.494, 6.459], [6.497, 7.644, 13.382], [10.217, 6.864, 13.343], [2.263, 4.556, 7.714], [8.531, 4.134, 8.043], [5.012, 9.637, 11.043], [10.399, 9.663, 6.98], [6.222, 5.468, 5.704], [3.064, 0.186, 9.224], [0.998, 7.844, 13.055], [7.186, 9.444, 7.04], [9.816, 4.252, 19.458], [4.53, 10.402, 25.266], [4.515, 6.824, 21.532], [9.718, 8.193, 21.125], [9.767, 2.756, 23.264], [8.026, 7.962, 25.22], [8.032, 10.405, 25.268], [6.278, 4.003, 24.848], [6.297, 3.044, 21.162], [8.029, 1.345, 23.743], [6.324, 9.584, 19.576], [8.041, 1.655, 21.635], [4.528, 2.709, 25.215], [1.128, 0.394, 19.881], [4.533, 6.589, 23.742], [9.78, 0.225, 23.454], [2.834, 6.93, 19.517], [4.527, 5.152, 25.274], [1.1, 6.84, 21.555], [2.773, 2.749, 23.263], [1.033, 5.149, 25.278], [9.774, 8.003, 23.263], [6.282, 0.226, 23.451], [8.086, 4.162, 21.337], [4.801, 10.473, 17.79], [2.798, 4.404, 19.603], [2.789, 3.008, 21.138], [8.005, 6.826, 21.547], [1.012, 4.14, 21.368], [6.282, 9.254, 24.84], [6.275, 2.753, 23.26], [4.572, 5.517, 19.876], [8.028, 5.154, 25.278], [9.802, 2.992, 21.141], [8.032, 9.375, 21.473], [1.023, 2.707, 25.219], [9.776, 4.004, 24.853], [6.28, 8.184, 21.108], [6.281, 5.474, 23.458], [4.464, 1.611, 21.608], [8.029, 6.592, 23.748], [6.396, 0.235, 15.616], [4.614, 5.124, 17.517], [2.783, 9.251, 24.841], [1.033, 6.586, 23.746], [7.938, 0.349, 20.075], [8.613, 5.722, 17.501], [2.789, 7.998, 23.256], [8.022, 2.711, 25.221], [4.536, 7.96, 25.214], [9.781, 5.477, 23.466], [2.78, 8.197, 21.107], [4.529, 1.34, 23.741], [1.057, 5.55, 19.881], [10.564, 8.02, 16.905], [2.807, 9.617, 19.562], [1.044, 1.619, 21.581], [1.038, 7.957, 25.213], [9.806, 6.789, 19.713], [2.781, 5.471, 23.456], [9.78, 9.256, 24.846], [6.324, 4.36, 19.559], [2.781, 1.609, 19.635], [1.031, 10.398, 25.272], [8.043, 5.57, 19.857], [4.539, 0.322, 19.961], [10.258, 4.385, 15.749], [2.778, 0.223, 23.452], [1.028, 1.339, 23.745], [2.779, 4.003, 24.848], [9.76, 1.512, 19.7], [6.282, 8.002, 23.256], [10.086, 5.9, 16.568], [5.384, 4.414, 16.132], [7.708, 0.707, 17.922], [5.892, 5.77, 15.078], [5.31, 8.318, 16.204], [6.232, 1.591, 19.802], [9.621, 9.448, 17.339], [3.265, 1.772, 14.436], [3.545, 6.87, 14.711], [4.304, 3.18, 15.175], [6.293, 6.833, 19.599], [9.418, 2.512, 17.238], [9.846, 6.806, 14.885], [5.068, 7.632, 14.617], [0.648, 10.487, 17.893], [7.811, 8.733, 17.207], [1.709, 2.369, 14.234], [0.918, 9.354, 21.171], [2.687, 8.549, 17.27], [0.984, 5.787, 17.667], [4.459, 9.145, 13.639], [4.538, 9.353, 21.365], [7.284, 5.588, 12.085], [6.472, 10.101, 17.179], [9.473, 10.479, 15.969], [4.553, 4.144, 21.375], [3.113, 0.503, 15.546], [9.356, 9.438, 19.32]]}, "run_times": ["melt and quench of 2 cells with the learned potential PET-MAD, 64 runs (172 atoms): 2,215 to 5,011 s each on 4 vCPUs (AMD EPYC, Intel Xeon).", "r²SCAN relaxation, 128 runs (172 atoms): 112 to 2,247 s each on 16 vCPUs (AMD EPYC, Intel Xeon).", "HSE06 single point, 4 runs (172 atoms): 556 to 752 s each on 16 vCPUs (AMD EPYC, Intel Xeon)."]}